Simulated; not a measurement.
{"formula": "Mg3BiSb", "space_group": "P3m1", "property": "band gap", "method": {"name": "HSE06, without phonons or spin–orbit coupling, but for the values that name the coupling", "program": "dft"}, "notes": ["HSE06's band edges were sought on its k-mesh, at points where the ground state's bands lie at or near their edges, and where its own levels pointed to a narrower gap. So a place that symmetry doesn't fix is usually taken from those bands, and is only rough.", "The change that spin–orbit coupling makes to the gap is from HSE06 made self-consistent with it.", "In our tests on 16 gaps under 4 eV, HSE06 with the coupling was 0.2 eV narrower than measured on average, and it can be 1 eV narrower in an ionic crystal.", "Coordinates of k are in the reciprocal axes of the conventional cell.", "The remaining notes are on the crystal's structure and ground state.", "The ground state's two gaps alone don't show whether spin–orbit coupling has inverted the bands."], "caution": "Some of these results are doubtful; see the notes after them.", "values": {"band_gap_eV": 0.43, "gap_type": "indirect", "valence_top_at": "Γ", "conduction_bottom_at": "near k = (0.43, 0, 0.35)", "least_direct_gap_eV": 1.03, "least_direct_gap_at": "Γ", "band_gap_with_spin_orbit_eV": 0.0}, "structure": {"cell": {"a": 4.599, "c": 7.295}, "sites": [["Mg", "1a", 0, 0, 0], ["Mg", "1b", "1/3", "2/3", 0.2624], ["Mg", "1c", "2/3", "1/3", 0.6403], ["Bi", "1a", 0, 0, 0.412], ["Sb", "1b", "1/3", "2/3", 0.8627]], "relaxed_in": "r²SCAN+rVV10", "starting_structure": "a calculated one from the Materials Project"}, "ground_state": {"method": "r²SCAN+rVV10", "program": "dft", "energy_above_hull_meV_per_atom": 6, "band_gap_eV": 0.43, "band_gap_with_spin_orbit_eV": 0.09, "magnetic_order": "none"}, "notes_on_the_results": {"notes": ["With the coupling, any gap is under 0.05 eV."], "on_the_method": {"known_error": "In our tests on 27 semiconductors to which it gave under 1 eV, HSE06 missed the measured gap by 0.2 eV on average."}}, "run_times": {"this_property": ["HSE06 single point with band energies (5 atoms, 144 k-points, bands at 1 k-point): 29 s on 16 vCPUs (AMD EPYC).", "HSE06+SOC single point with band energies (5 atoms, 144 k-points, bands at 2 k-points): 3.6 min on 16 vCPUs (AMD EPYC).", "Together these used 65 vCPU-minutes."]}}